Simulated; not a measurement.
{"formula": "GaSe", "space_group": "P-6m2", "property": "point defect", "of": {"defect": "Br on Se's site", "site": ["Se", "2g", 0, 0, 0.3523]}, "method": {"name": "r²SCAN+rVV10 supercell at one k-point, searched from several starting structures in PBEsol, corrected for its size, and set against HSE06's band edges", "program": "VASP 6.6.1, with our DFT code for the band edges and the permittivity, and pydefect 0.10.1 for the correction", "known_error": "Twenty donors' levels were 0.15 eV from measured ones on average, but the seven deeper than 0.1 eV were 0.4 off and the worst 1.4; formation energies were 0.5 eV off for Schottky and Frenkel pairs, nearly all in halides, and a like calculation of neutral oxygen vacancies was 0.8 eV off."}, "notes": ["Charges from +1 to −1 were calculated, in a supercell of 56 atoms whose images lie 9.9 Å apart. There, at one mean-value k-point, away from Γ, VASP relaxed ten defect structures with PBEsol, and then, with r²SCAN+rVV10, the best at each charge that the defect held. A relaxation stops, often at its first step in the second functional, once it is predicted to gain under 4 meV more in the first or 8 meV in the second, and that gain is counted. One that runs out of steps may have up to 50 meV left. The size correction (after Kumagai and Oba) uses a static permittivity taken as 6.1 to 10.4 by axis. In our DFT code's perturbation theory with r²SCAN a polar vibration is too near zero in frequency to fix the permittivity, and that vibration is taken as real and very soft. Of two sites it is on the one that is lowest at a charge of +1, by 0.01 eV in PBEsol. Its other charges were started only there, and on another site its levels may differ.", "Br₂ is taken as no richer than at 1000 K and 1 bar, and all else is at 0 K.", "The remaining notes are on the crystal's structure and ground state.", "The gap in r²SCAN+rVV10 is typically 20 to 30% too narrow, by our tests."], "caution": "Some of these results are doubtful; see the notes after them.", "structure": {"cell": {"a": 3.755, "c": 16.06}, "sites": [["Ga", "2g", 0, 0, 0.0757], ["Ga", "2h", "1/3", "2/3", 0.4243], ["Se", "2g", 0, 0, 0.3523], ["Se", "2i", "2/3", "1/3", 0.1478]], "relaxed_in": "r²SCAN+rVV10", "starting_structure": "a measured one from the Crystallography Open Database"}, "values": {"host_band_gap_eV": 1.84, "stable_charges": [1, 0, -1], "transition_levels": [{"charges": "+1/0", "above_valence_band_eV": 1.18, "below_conduction_band_eV": 0.66}, {"charges": "0/-1", "above_valence_band_eV": 1.29, "below_conduction_band_eV": 0.55}], "formation_energy_with_fermi_level_at_valence_band_top_eV": {"+1": 0.16, "0": 1.34, "-1": 2.62}, "formation_energy_with_fermi_level_in_mid_gap_eV": 1.08, "growth_for_these_energies": {"favours_the_defect": "most", "chemical_potentials_from_elements_at_0_K_eV": {"Br": -1.26, "Se": -1.35}, "in_equilibrium_with": ["elemental Ga", "solid GaBr₂ from Alexandria"]}, "unpaired_electrons": {"+1": 0, "0": 1, "-1": 0}, "capture_of_a_carrier": {"charge_before": 0, "captures": "hole", "zero_phonon_line_eV": 1.18, "relaxation_energy_eV": 0.68, "mean_phonon_energy_meV": 15, "huang_rhys_factor": 45.9, "classical_barrier_to_nonradiative_capture_eV": 0.09, "emission_peak_if_radiative_eV": 0.5, "emission_width_at_300_K_eV": 0.45}}, "ground_state": {"method": "r²SCAN+rVV10", "program": "our DFT code", "energy_above_hull_meV_per_atom": 0, "magnetic_order": "none"}, "notes_on_the_results": {"notes": ["Aligned by the mean electrostatic potential, HSE06's valence-band top lies 0.18 eV below r²SCAN+rVV10's, and its conduction-band bottom 0.26 eV above r²SCAN+rVV10's, whose gap is 1.40 eV with the supercell's settings. Unless it is said below, a deep level stays put while those edges move, so its depth changes by that edge's shift.", "At a charge of +1, it has 3 Ga at 2.63 Å, where Se had 3 Ga at 2.46 Å. At a charge of 0, with one unpaired electron and 32% of the atoms' spin on one Ga, it has 2 Ga at 2.53 Å, where Se had 3 Ga at 2.46 Å (of which 1 Ga is now 3.38 Å away), and one Ga atom has moved 0.9 Å away from the defect's site. At a charge of −1, it has 2 Ga at 2.51 Å, where Se had 3 Ga at 2.46 Å (of which 1 Ga is now 3.81 Å away), and one Ga atom has moved 1.3 Å away from the defect's site.", "At a charge of 0 the defect can capture a hole from the valence-band top, which frees 1.18 eV. The atoms then move, by 6.4 amu^½ Å in mass-weighted distance, and give 0.68 eV to phonons, so the emission peaks at 0.50 eV. Of that relaxation, 0.04 eV is the correction for the cell's size, mostly for the ions' polarisation beyond it. The motion and its forces are only those within the cell. By the forces that set off that motion, the phonons' mean energy is 15 meV, and so the Huang–Rhys factor is 46. That makes the band 0.24 eV wide at half its height in the cold, and 0.45 eV at 300 K. The two states' parabolas cross 0.09 eV up, which is the classical barrier to capture without light. Any error in HSE06's gap passes into these energies. Stiff modes rule the phonons' mean energy, so the Huang–Rhys factor is a lower bound. In our tests in GaN, this method's emission peaks were 0.15 to 0.9 eV too low.", "The charge 0 is stable by only 0.05 eV, which is within this method's error, so it may not be stable at all. Only the nearest neighbours are listed, so longer bonds may be left out."]}, "run_times": {"this_property": ["Our DFT code, r²SCAN single point, 2 runs (8 atoms): 8 s (72 k-points) and 13 s (300 k-points) on 4 vCPUs (AMD EPYC).", "Our DFT code, r²SCAN single point with band energies, 3 runs (8 atoms): from 9 s (128 k-points, bands at 4 k-points) to 17 s (72 k-points, bands at 56 k-points) on 4 vCPUs (AMD EPYC), summing to 36 s.", "Our DFT code, HSE06 single point with band energies (8 atoms, 98 k-points, bands at 3 k-points): 63 s on 16 vCPUs (AMD EPYC).", "Our DFT code, r²SCAN DFPT Γ-point phonons, permittivity and Born charges with their ground state (8 atoms, 128 k-points, 432-point k-mesh for the density and further k-points of its own for the field's response): 59 s on 16 vCPUs (AMD EPYC).", "pydefect, finite-size charge corrections, 11 runs: 2 to 3 s each on 4 vCPUs, summing to 23 s.", "Its runs, timed or not, include those on the perfect crystal, and any on an element, but not those behind its hull of competing phases."]}}